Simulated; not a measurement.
{"formula": "In2Se3", "space_group": "Cc", "property": "surface energy and band edges", "of": {"face": "(1 1 0)", "terminations": ["In, with Se at 0.71 Å beneath it as cut", "Se, with InSe at 0.98 Å beneath it as cut"]}, "method": {"name": "r²SCAN+rVV10 on a slab", "program": "dft"}, "notes": ["The cut breaks 6.1 In–Se (2.63 to 2.64 Å) bonds per nm², for the two new faces together.", "The slab's two sides differ, so its energy and stress are their means, and any pair of numbers is in the order of the terminations.", "The slab is bare and stoichiometric. A learned potential (PET-OMat) chose its cut."], "caution": "Some of these results are doubtful; see the notes after them.", "structure": {"cell": {"a": 7.093, "b": 12.275, "c": 7.077, "beta": 109.23}, "sites": [["In", "4a", 0, 0.0847, 0], ["In", "4a", 0.0281, 0.2558, 0.5036], ["Se", "4a", 0.1249, 0.4243, 0.3517], ["Se", "4a", 0.138, 0.2669, 0.8956], ["Se", "4a", 0.1781, 0.0801, 0.3912]], "relaxed_in": "r²SCAN+rVV10", "starting_structure": "a calculated one from the Alexandria database", "slab": {"atoms": 40, "thickness_A": 23.5, "surface_cell": {"a": 7.08, "b": 7.09, "gamma": 99.5}}}, "values": {"mean_surface_energy_J_per_m2": null, "ionisation_energy_eV": null, "electron_affinity_eV": null}, "ground_state": {"method": "r²SCAN+rVV10", "program": "dft", "energy_above_hull_meV_per_atom": 9, "magnetic_order": "none"}, "notes_on_the_results": {"notes": ["As cut, the slab has an electric field inside, from a polar cut or from charge that passes between its sides, and it wasn't relaxed. Another termination of this face needn't have one. Such a field tilts a slab's levels, and makes its energy depend on its thickness. So its figures are unreliable, and none is given as a value.", "The remaining notes are on the crystal's structure and ground state.", "The crystal lies 9 meV per atom above another structure of this formula, one built by analogy with a form of In₂S₃, in space group I4_1/amd.", "At its size, the gap in r²SCAN+rVV10 is typically 20 to 40% too narrow, by our tests, and can be under half the real one."], "on_the_method": {"known_error": "None applies, since it gives no value."}}, "run_times": {"this_property": ["The learned potential PET-OMat, first guess at the structure, which DFT may not use (10 atoms): 8 s on 4 vCPUs (Intel Xeon).", "The learned potential PET-OMat, screening and relaxations of candidate slabs, 4 runs (at most 128 atoms): from 50 s (1 face) to 5.5 min (14 faces) on 16 vCPUs, summing to 8.8 min.", "r²SCAN+rVV10 relaxation in a fixed cell, 8 runs (cell with vacuum): from 24 s (30 atoms, 9 k-points, 5 steps) to 2.7 min (40 atoms, 36 k-points, 6 steps) on 16 vCPUs (AMD EPYC), summing to 8.0 min.", "r²SCAN+rVV10 single point, 26 runs: from 8 s (20 atoms, 24 k-points) to 4.6 min (60 atoms, 40 k-points, cell with vacuum) on 16 vCPUs, summing to 34 min.", "r²SCAN+rVV10 single point, 6 runs: from 13 s (10 atoms, 36 k-points) to 28 s (30 atoms, 4 k-points, cell with vacuum) on 4 vCPUs (AMD EPYC), summing to 1.9 min.", "r²SCAN+rVV10 single point with band energies, 2 runs (40 atoms, 9 k-points, bands at 20 k-points, cell with vacuum): 55 s each on 16 vCPUs (AMD EPYC).", "r²SCAN+rVV10 single point with band energies, 2 runs (10 atoms, bands at 1 k-point): 9 s (3×3×3 k-mesh) and 14 s (4×4×4 k-mesh) on 4 vCPUs (AMD EPYC).", "HSE06 single point (10 atoms, 4×4×4 k-mesh): 27 s on 16 vCPUs (AMD EPYC).", "HSE06 single point, 3 runs (30 atoms, cell with vacuum): from 47 s (4 k-points) to 2.6 min (9 k-points) on 16 vCPUs (AMD EPYC), summing to 4.2 min.", "Together these used 15 vCPU-hours.", "These runs were for 8 cuts of its faces together."]}}